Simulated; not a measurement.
{"formula": "Tb2Ir3Ge5", "space_group": "Ibam", "property": "relaxed structure and formation energy", "method": {"name": "r²SCAN", "program": "our DFT code", "known_error": "On compounds of trivalent lanthanides with 4f in the core in our tests, it missed measured volumes by 1.5% and five formation enthalpies by 0.1 eV per atom on average. Its competing phases and elements may have used any of our builds. Put on one zero, their energies agreed within 0.13 meV per atom in nine of ten, but about one magnetic run in fifty ended in another state."}, "notes": ["A learned potential took the relaxation's first steps, and DFT finished it. No distortion of lower symmetry was looked for, except any that an order of spins or orbitals brings, so the crystal may be unstable against one.", "The values with spin–orbit coupling rest on a further run, with no atom moved. All the others leave it out. The coupling's change in the states at the Fermi level is from a coarse mesh of k-points, which in our tests left it up to 0.06 per eV per atom off.", "The hull is built from a list of measured and predicted phases of these elements, in the same method. Most of those were relaxed by a learned potential and then loosely by DFT, which in a few left the potential's cell as it was.", "The states at the Fermi level are averaged over about 0.1 eV.", "A label such as Ir1 counts that element's sites, in the structure's order.", "The formation energy is relative to hcp Tb (taken without spin, though weak 5d moments would lower that metal by about 20 meV per atom in r²SCAN with 4f frozen), fcc Ir and diamond Ge.", "Tb is calculated as trivalent, with its 4f electrons held in the core, so their moment and levels are left out. Its PAW file is pslibrary's, regenerated with an added f projector that was set by agreement with VASP.", "Holding 4f in the core leaves false steps in formation energy from one lanthanide to the next. The energy above the hull mostly cancels these steps. A frozen 4f shell overstates the lanthanides' contraction.", "Its values with spin–orbit coupling are our DFT code's without it, plus the changes that VASP finds in r²SCAN, since our DFT code can't add it with our PAW files that hold 4f electrons in the core."], "structure": {"cell": {"a": 10.192, "b": 11.722, "c": 6.007}, "sites": [["Tb", "8j", 0.2257, 0.3663, 0], ["Ir", "4a", 0, 0, 0.25], ["Ir", "8j", 0.1115, 0.642, 0], ["Ge", "4b", 0.5, 0, 0.25], ["Ge", "8g", 0, 0.2239, 0.25], ["Ge", "8j", 0.1612, 0.0987, 0]], "relaxed_in": "r²SCAN", "before_relaxation": {"source": "a calculated one from the Materials Project", "space_group": "Ibam", "cell": {"a": 10.294, "b": 11.8, "c": 6.059}, "sites": [["Tb", "8j", 0.2289, 0.3674, 0], ["Ir", "4a", 0, 0, 0.25], ["Ir", "8j", 0.1122, 0.6411, 0], ["Ge", "4b", 0.5, 0, 0.25], ["Ge", "8g", 0, 0.2256, 0.25], ["Ge", "8j", 0.1603, 0.1009, 0]]}}, "values": {"formation_energy_eV_per_atom": -0.796, "energy_above_hull_meV_per_atom": 0, "band_gap_eV": 0.0, "states_at_fermi_level_per_eV_per_atom": 0.34, "unenhanced_sommerfeld_coefficient_mJ_per_K2_per_mol_of_atoms": 0.8, "density_g_per_cm3": 11.64, "volume_Å3_per_atom": 17.94, "magnetic_order_without_4f_moments": "none", "formation_energy_with_spin_orbit_eV_per_atom": -0.789, "band_gap_with_spin_orbit_eV": 0.0, "states_at_fermi_level_with_spin_orbit_per_eV_per_atom": 0.33, "dimensions_of_bonding": 3, "is_polar": false, "nearest_neighbours_Å": {"Ir–Ge": 2.37, "Tb–Ge": 2.96}, "neighbours": {"Tb": "10 Ge at 2.96 to 3.34 Å and 7 Ir at 3.11 to 3.54 Å", "Ir1": "6 Ge (4 at 2.51 and 2 at 2.62 Å) and 2 Ir at 3.00 Å", "Ir2": "5 Ge (1 at 2.37, 2 at 2.45 and 2 at 2.51 Å) and 5 Tb (1 at 3.11, 2 at 3.22 and 2 at 3.44 Å)", "Ge1": "4 Ir at 2.51 Å, 2 Ge at 3.00 Å and 4 Tb at 3.16 Å", "Ge2": "3 Ir (2 at 2.45 and 1 at 2.62 Å), 2 Ge at 2.67 Å and 4 Tb (2 at 3.21 and 2 at 3.34 Å) [3 more Ge at 3.00 to 3.24 Å]", "Ge3": "3 Ir (1 at 2.37 and 2 at 2.51 Å), 2 Ge at 2.67 Å and 4 Tb (1 at 2.96, 1 at 3.20 and 2 at 3.24 Å)"}, "lowest_mixture_of_other_formulas": [{"formula": "TbIrGe2", "space_group": "Immm", "share_of_atoms": 0.73, "formation_energy_eV_per_atom": -0.889, "structure_is_from": "the Materials Project"}, {"formula": "Ir4Ge5", "space_group": "P-4c2", "share_of_atoms": 0.196, "formation_energy_eV_per_atom": -0.355, "structure_is_from": "the Materials Project"}, {"formula": "Tb4Ir7Ge6", "space_group": "Im-3m", "share_of_atoms": 0.074, "formation_energy_eV_per_atom": -0.951, "structure_is_from": "the Materials Project"}], "energy_above_that_mixture_meV_per_atom": -7}, "measured": ["The measured magnetic order is antiferromagnetic, down to 1.8 K, by magnetic susceptibility, on a polycrystal (Singh and Ramakrishnan, arXiv:cond-mat/0311441, 2003). The calculation holds the 4f electrons of Tb in the core, and so leaves out their moments.", "A real order can be non-collinear, or repeat over a longer distance than any of the few arrangements that are calculated."], "notes_on_the_results": {"notes": ["No other structure of this formula was found to lie lower.", "The relaxed crystal is itself among the listed phases, one from the Materials Project, and the Materials Project or the COD lists a sample in its space group.", "No lower state came from starting with parallel or opposed spins."]}, "run_times": {"relaxation_and_ground_state": ["The learned potential PET-OMat, first guess at the structure, which DFT may not use (20 atoms): 12 s on 4 vCPUs (AMD EPYC).", "Our DFT code, r²SCAN single point, 2 runs (20 atoms): 22 s (96 k-points, light settings) and 28 s (32 k-points, spin-polarised) on 4 vCPUs (AMD EPYC).", "Our DFT code, r²SCAN single point, 10 runs: from 10 s (20 atoms, 144 k-points, light settings) to 91 s (40 atoms, 72 k-points, spin-polarised, light settings) on 16 vCPUs (AMD EPYC), summing to 4.2 min.", "Our DFT code, r²SCAN relaxation (20 atoms, 144 k-points, 6 steps): 25 s on 16 vCPUs (AMD EPYC).", "Our DFT code, r²SCAN single point with band energies (20 atoms, 144 k-points, bands at 122 k-points): 32 s on 16 vCPUs (AMD EPYC)."]}}